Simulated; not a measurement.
{"formula": "Sr2TiSnO6", "space_group": "C2/m", "property": "Bader charges", "method": {"name": "r²SCAN, with Bader's analysis of the density", "program": "our DFT code", "known_error": "In our tests on over 100 crystals, our DFT code's and VASP's mean charges of an element differed by 0.01 e in the median, and by about 0.3 e at most, in perchlorates, where our DFT code's match a calculation with all the electrons."}, "notes": ["A Bader charge is not an oxidation state: in a salt it's usually smaller, and in an alloy it also counts how the atoms share the space.", "Our own script averages the atoms' charges, and gives any maximum of the density on a bond between two like atoms of a non-metal or metalloid to those atoms.", "The values leave out spin–orbit coupling.", "The remaining notes are on the crystal's structure and ground state.", "In a wide-gap oxide of Ti, V, Nb, Ta, Mo or W, the gap in r²SCAN is typically 0 to 15% below the measured edge of absorption, by our tests."], "structure": {"cell": {"a": 9.726, "b": 5.62, "c": 5.651, "beta": 125.44}, "sites": [["Sr", "4i", 0.2502, 0, 0.7534], ["Ti", "2a", 0, 0, 0], ["Sn", "2d", 0, 0.5, 0.5], ["O", "4i", 0.2442, 0, 0.2974], ["O", "8j", 0.0279, 0.2447, 0.7839]], "relaxed_in": "r²SCAN", "starting_structure": "a calculated one from the Alexandria database"}, "values": {"mean_charges_e": {"Sr": 1.63, "Ti": 2.36, "Sn": 2.57, "O": -1.36}, "mean_basin_volumes_Å3": {"Sr": 15.8, "Ti": 6.7, "Sn": 9.4, "O": 13.0}}, "ground_state": {"method": "r²SCAN", "program": "our DFT code", "energy_above_hull_meV_per_atom": 8, "magnetic_order": "none"}, "run_times": {"this_property": ["Our DFT code, r²SCAN single point with Bader charges (10 atoms, 300 k-points): 13 s on 4 vCPUs (AMD EPYC)."]}}